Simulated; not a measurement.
{"formula": "Mg2Ag7Sn2Bi", "space_group": "Cmmm", "property": "optical response and colour of a metal", "method": {"name": "r²SCAN", "program": "dft", "known_error": "In our tests on 21 metals, its reflectance near 633 nm missed the measured one by 4 percentage points in the median, but by 19 to 28 in copper, TiN and AuAl₂, and in an earlier test by 38 in VN."}, "notes": ["The spectrum is that of independent particles, without local fields or spin–orbit coupling. The free electrons' damping isn't calculated, but taken as 0.1 eV. The transitions between bands are smeared by 0.1 eV, and their lifetimes, which would smooth peaks and dips, are left out.", "A reflectance is a flat surface's at normal incidence, and the colour is that of its mirror reflection in daylight. They and ε are means over polarisations. The film is free-standing and has that mean ε, and the sunlight is AM1.5G. The sphere is far smaller than the wavelength, and a value for a range is a mean over photon energy.", "r²SCAN puts the filled d bands of Ag too high, so any transitions from them begin too low, in a true metal by some tenths of an eV.", "The lowest plasmon is taken as the first energy at which ε₁ rises through zero with an ε₂ under 2, or under 5 if that zero is sharp. The strongest peak of energy loss can lie far higher. Over 8 eV ε₁ often grazes zero, so the plasmon can be many eV wide, and another zero could have counted. Its energy hasn't been tested against measurement.", "The remaining notes are on the crystal's structure and ground state.", "r²SCAN puts grey tin, the reference for Sn, about 0.1 eV per atom too far below white tin, the metal (against the real difference in Mehl et al., arXiv:2010.07168). So a metal's formation energy can be about 0.1 eV too high for each Sn atom, as our fit to measured intermetallics also finds, with a wide scatter. That changes its energy above the hull only where elemental Sn is a competing phase."], "structure": {"cell": {"a": 5.963, "b": 6.285, "c": 13.208}, "sites": [["Mg", "4k", 0, 0, 0.317], ["Ag", "2a", 0, 0, 0], ["Ag", "4h", 0.2441, 0, 0.5], ["Ag", "8m", 0.25, 0.25, 0.1676], ["Sn", "4l", 0, 0.5, 0.3161], ["Bi", "2b", 0.5, 0, 0]], "relaxed_in": "r²SCAN", "starting_structure": "a calculated one from the Alexandria database"}, "values": {"unscreened_plasma_energy_of_free_electrons_eV": 5.71, "least_unscreened_plasma_energy_over_polarisations_eV": 4.69, "polarisation_of_plasmon_and_onset": "along a", "lowest_plasmon_eV": 10.32, "interband_onset_eV": null, "reflectance_percent": {"450 nm": 62, "550 nm": 65, "633 nm": 67, "650 nm": 68}, "permittivity_at_633_nm": {"ε1": -12, "ε2": 18}, "interband_ε2": {"0.5 eV": 77, "0.75 eV": 54, "1 eV": 37, "1.25 eV": 25, "1.5 eV": 20, "2 eV": 17, "3 eV": 10, "5 eV": 4.1}, "plasmonic_quality_−ε1/ε2_at_633_nm": 0.66, "colour_CIELAB": {"L*": 84, "a*": 1, "b*": 2, "C*": 2}, "sunlight_absorbed_by_an_opaque_piece_percent": 29, "daylight_through_a_10_nm_film_percent": 25, "width_of_hyperbolic_range_eV": 0.0, "absorption_of_a_small_sphere_in_water_um2_per_um3": {"400 to 700 nm": 17, "700 to 1350 nm": 4.2}, "mean_interband_ε2_from_800_to_2500_nm": 40}, "ground_state": {"method": "r²SCAN", "program": "dft", "energy_above_hull_meV_per_atom": 111, "magnetic_order": "none"}, "notes_on_the_results": {"notes": ["The free electrons' plasma energy is 5.71 eV (6.6 along a, 5.6 along b and 4.7 along c). The plasmon is given for light polarised along a, where the crystal conducts best. With the transitions between bands, the lowest plasmon lies at 10.32 eV, where that polarisation's ε₁ rises through zero and ε₂, with the free electrons' part, is 1.3.", "For light polarised along a, the ε₂ of the transitions between bands is already over 1 at 0.3 eV, the lowest energy that is looked at, so no onset is given. A clear window, in which it stays under 1 just above the plasmon, is looked for only where the plasmon lies under 5 eV.", "At 633 nm, depending on the polarisation, it reflects 64% along a, 69% along b and 69% along c, a contrast of 5 points.", "The absorption of a small sphere of it in water has no strong, clear peak between 0.5 and 5 eV, but rises to 128 μm² per μm³ by 5 eV. The sphere's plasmon needs ε₁ near −3.5 and a small ε₂."]}, "run_times": {"this_property": ["r²SCAN single point with independent-particle optics (12 atoms, 256 k-points, 128-point k-mesh for the optics, 171 bands, k·p interpolation between the k-points): 3.4 min on 4 vCPUs (Intel Xeon)."]}}